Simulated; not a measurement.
{"formula": "Nb3Se5Cl7", "space_group": "P2_1/m", "property": "relaxed structure and ground state", "method": {"name": "PBE", "program": "VASP 6.6.1", "in_general": "The crystal is relaxed with density functional theory in VASP, a plane-wave PAW code, using PBE, a GGA functional, with spin. DFT starts from a learned potential's guess (PET-MAD or PET-OMat) where that lies near the starting structure, and from the starting structure too where the guess goes far. A few collinear magnetic orders are tried wherever a moment survives, and the relaxation keeps the starting symmetry unless such an order lowers it. All this is at 0 K, for perfectly ordered crystals, without zero-point energy, spin–orbit coupling, a Hubbard U or long-range dispersion forces. VASP gives the energies, forces and stresses, and our own optimiser moves the atoms and the cell, with the stress corrected for the finite cutoff."}, "caution": "Some of these results are doubtful; see the notes after them.", "structure": {"cell": {"a": 9.131, "b": 12.645, "c": 8.575, "beta": 106.37}, "sites": [["Nb", "2e", 0.1045, 0.25, 0.0795], ["Nb", "4f", 0.4707, 0.1102, 0.443], ["Se", "2e", 0.0554, 0.25, 0.8028], ["Se", "4f", 0.2544, 0.5318, 0.4262], ["Se", "4f", 0.3796, 0.028, 0.6838], ["Cl", "2e", 0.2527, 0.25, 0.423], ["Cl", "2e", 0.5739, 0.25, 0.6702], ["Cl", "2e", 0.6129, 0.25, 0.3247], ["Cl", "4f", 0.0488, 0.6162, 0.8681], ["Cl", "4f", 0.32, 0.1156, 0.1305]], "relaxed_in": "PBE", "starting_structure": "a measured one from the Crystallography Open Database", "before_relaxation": {"space_group": "P2_1/m", "cell": {"a": 7.599, "b": 12.675, "c": 8.051, "beta": 106.27}, "sites": [["Nb", "2e", 0.0939, 0.25, 0.0223], ["Nb", "4f", 0.4767, 0.11, 0.4392], ["Se", "2e", 0.0697, 0.25, 0.7369], ["Se", "4f", 0.213, 0.5303, 0.3756], ["Se", "4f", 0.315, 0.0265, 0.657], ["Cl", "2e", 0.2108, 0.25, 0.375], ["Cl", "2e", 0.5545, 0.25, 0.6819], ["Cl", "2e", 0.6762, 0.25, 0.3532], ["Cl", "4f", 0.1094, 0.6164, 0.9596], ["Cl", "4f", 0.354, 0.1182, 0.0983]]}}, "values": {"volume_Å3_per_atom": 31.66, "density_g_per_cm3": 3.22, "formation_energy_eV_per_atom": -1.037, "band_gap_eV": 1.08, "least_direct_gap_eV": 1.08, "magnetic_order": "none"}, "measured": ["Measured at an unlisted temperature: a = 7.599 Å, b = 12.675 Å, c = 8.051 Å and β = 106.27° (Rijnsdorp and Jellinek, Journal of Solid State Chemistry 28, 149, 1979; COD 1525157). The relaxed volume is 27.6% larger. In the measured cell, the relaxed fractional coordinates put the farthest atom 0.75 Å from its measured place."], "notes_on_the_results": {"notes": ["Relaxed Nb₃Se₅Cl₇: space group P2_1/m, 30 atoms in the primitive cell, 31.66 Å³ per atom, 3.22 g/cm³", "Neighbours: Nb1 has 1 Se at 2.29 Å and 5 Cl (2 at 2.32, 2 at 2.54 and 1 at 2.87 Å) [NbSeCl₅ octahedron, uneven bonds, angles 73 to 104°]. Nb2 has 4 Cl at 2.57 to 2.65 Å, 4 Se (1 at 2.63, 2 at 2.64 and 1 at 2.65 Å) and 1 Nb at 2.95 Å. Se1 has 1 Nb at 2.29 Å. Se2 and Se3 have 1 Se at 2.31 Å and 2 Nb at 2.63 to 2.65 Å. Cl1 has 3 Nb (2 at 2.63 and 1 at 2.87 Å). Cl2, Cl3 and Cl5 have 2 Nb at 2.54 to 2.65 Å (86 to 110° apart). Cl4 has 1 Nb at 2.32 Å.", "The strongest bonds, judged by their lengths, form chains, and the shortest contact between those is Cl–Cl at 3.96 Å.", "DFT ends in this structure from a learned potential's guess, which lay near the starting structure.", "Formation energy: −1.037 eV per atom, from bcc Nb (space group Im-3m), trigonal Se (space group P3_121) and Cl₂ molecules.", "Magnetism: no moments. No lower state came from starting with parallel or opposed spins.", "Band gap (PBE): 1.08 eV, direct, at the zone-boundary point k = (0.5, 0, −0.5). The conduction bands are as low at Γ, to within 0.01 eV. Here k is in the reciprocal axes of the conventional cell."], "on_the_method": {"caveats": ["Its layers, chains or molecules are all but unbound in this functional, so its volume probably depends on where the relaxation stopped."]}}, "run_times": {"this_calculation": ["VASP, PBE single point, 3 runs (30 atoms, light settings): from 60 s (6 k-points) to 3.9 min (6 k-points, spin-polarised) on 32 vCPUs, summing to 8.7 min.", "The learned potential PET-OMat, finite-difference Hessian to precondition DFT's relaxation, 3 runs (30 atoms): 10 to 15 s each on 4 vCPUs (Intel Xeon), summing to 37 s.", "VASP, PBE relaxation, 3 runs (30 atoms): from 5.7 min (6 k-points, 3 steps) to 30 min (8 k-points, 16 steps) on 32 vCPUs, summing to 45 min.", "VASP, PBE single point with band energies (30 atoms, 12 k-points, bands at 104 k-points): 18 min on 32 vCPUs (AMD EPYC).", "Together these used 38 vCPU-hours."]}}